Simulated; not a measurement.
{"material": "amorphous SiO₂/largely crystalline HfO₂ with an oxide layer of 75% Ac and 25% Ga", "family": "dipole layers between amorphous silica and largely crystalline hafnia", "design": {"dopant": "Ac", "codopant": "Ga", "share": 25}, "added_cations_1e14_per_cm2": {"Ac": 5.44, "Ga": 1.81}, "method": "Learned potentials made this structure. NEP89 quenched the two films, and PET-MAD relaxed them, and then, with every mass set to 25 u, melted the middle of the stack at 5000 K, held it at 3200 K for 4.5 ps, cooled it to 1400 K in 9 ps and then to 100 K, and relaxed it. r²SCAN at 500 eV (PAW, Γ point, dipole correction) then relaxed it for up to 12 steps, towards 0.12 eV/Å. Atoms tagged 0 stayed where the potentials put them, and those tagged 2 moved as one body. The undoped stacks' and crystalline oxides' values were calculated beforehand in the DFT code, with the same PAW files. A threshold shift is the vacuum step of a blank, which is the same stack with a layer of HfO₂, less this stack's.", "check_against_measurements": "This method missed its check: for six elements, differences between mean shifts were 0.32 V off, where 0.25 was allowed and predicting no change gives 0.44. That supports a large change's direction, and not its size. The other quantities are unchecked. No measured shift was compared for Ac. No measured shift was compared for Ga.", "limits": "There is no silicon channel, gate metal or fixed charge, and the layer was put at the interface by hand. The potentials have no explicit long-range electrostatics. PET-MAD's energies favour large dipoles more than r²SCAN's do, so it probably exaggerates differences between layers. The slab's free faces can set its gap. The melt's height is fixed by an assumed volume for each oxide, which the added thickness mostly repeats.", "note": "This is one small glass. Its step scatters from glass to glass by 0.6 to 1.2 V, depending on the layer, so only the mean of many is a prediction. A state's shares are as the DFT code divides it among the atoms, and another division would give other shares.", "zero_of_the_shifts": "The blank only adds HfO₂ to HfO₂, which should shift nothing, yet its vacuum step lies 0.26 ± 0.05 V from that of the stack with no layer, for an unknown cause. So the zero of these shifts is unsure by about that much, and those from the blank were mostly more negative than the measured ones.", "threshold_shift_of_all_cells_V": {"mean": -0.491, "standard_error": 0.072, "cells": 126, "mean_from_the_stack_with_no_layer": -0.238}, "r2SCAN": {"vacuum_step_hafnia_less_silica_eV": -1.855, "slab_gap_eV": 3.652, "highest_filled_state_shares": {"O": 0.93, "Si": 0.02, "Hf": 0.02, "Ga": 0.0, "Ac": 0.03}, "lowest_empty_state_shares": {"O": 0.5, "Si": 0.0, "Hf": 0.48, "Ga": 0.02, "Ac": 0.0}, "threshold_shift_V": 0.18, "largest_force_left_eV_per_angstrom": 0.051, "dopants": {"Ac": {"effective_coordination_number": 5.39, "oxygen_bond_angstrom": 2.515, "share_of_its_oxygens_on_Si": 0.53, "share_of_its_oxygens_on_Hf": 0.67}, "Ga": {"effective_coordination_number": 4.39, "oxygen_bond_angstrom": 1.906, "share_of_its_oxygens_on_Si": 0.12, "share_of_its_oxygens_on_Hf": 0.88}}, "Si_O_Si_bridges": 41, "oxygens_on_one_Si": 14, "O_O_bonds": 0}, "structure_from_the_learned_potentials": {"cell_angstrom": [10.5, 10.5, 30.0], "elements": "O O O Si O O O Si Si Si O O O O Si O O O O O O O O O O Si Si O O O Si Si O Si O O Si O O O Si Si Si O Si O O Si O O O O O O O O Si O Si O O Si Si O Si O Si Si O Si O O O Hf O O Hf O O Hf O O O Hf O O Hf Hf Hf O O Hf Hf O O O Hf Hf O O O O O O O Hf O Hf Hf Hf O O O O O O O Hf O O Hf O O Hf O Hf O O O Hf Hf O Hf O O O O O O O O Hf Hf O O O O O O Ga O Ga O Ac Ac O O Ac O O Ac Ac O Ac", "tags": "10011101101011011000001010011010111000100000101001110010001011000011011122122111111212222111221121222212211112121222111122112111111121211222212111111111111111111111", "positions_angstrom": [[7.332, 9.689, 14.789], [8.244, 7.063, 5.36], [1.873, 1.411, 7.179], [10.05, 6.72, 16.234], [8.617, 9.927, 12.184], [2.145, 6.051, 10.368], [1.326, 9.439, 7.448], [7.439, 6.053, 11.234], [10.308, 2.872, 9.761], [7.905, 9.722, 8.655], [5.911, 3.142, 10.132], [9.821, 8.393, 6.638], [8.824, 6.567, 11.805], [1.587, 4.476, 12.381], [4.308, 3.884, 6.568], [2.786, 0.255, 12.254], [6.031, 10.353, 12.547], [9.495, 9.501, 8.985], [7.973, 9.884, 5.445], [5.726, 4.216, 5.845], [7.394, 2.097, 5.712], [3.8, 10.243, 7.674], [5.604, 6.031, 15.937], [7.485, 3.846, 7.762], [7.418, 5.861, 9.612], [7.238, 3.66, 6.149], [0.405, 1.994, 6.929], [1.275, 3.576, 9.838], [7.155, 4.581, 12.002], [1.698, 5.361, 7.915], [4.921, 7.358, 12.622], [2.68, 9.256, 8.296], [3.637, 3.905, 10.766], [2.637, 9.33, 11.495], [10.2, 1.893, 10.998], [7.784, 0.582, 7.775], [1.443, 4.853, 6.385], [3.001, 4.612, 5.874], [9.233, 5.678, 17.21], [8.394, 4.509, 5.37], [8.338, 4.94, 8.62], [3.43, 1.327, 7.569], [1.965, 6.646, 8.854], [0.536, 7.417, 8.911], [8.523, 9.453, 15.846], [4.382, 4.26, 8.172], [9.25, 4.126, 9.701], [0.031, 8.687, 8.041], [7.431, 8.528, 7.617], [2.543, 9.592, 9.882], [3.749, 8.158, 11.825], [7.919, 9.844, 17.316], [0.649, 3.451, 6.292], [0.347, 5.81, 5.581], [7.089, 9.995, 10.039], [4.195, 2.248, 6.481], [9.213, 5.822, 5.896], [9.158, 5.789, 7.523], [7.334, 0.106, 11.553], [9.852, 1.128, 6.048], [1.169, 8.78, 11.95], [2.122, 4.453, 10.88], [8.248, 0.815, 6.221], [3.086, 7.684, 8.236], [8.273, 8.459, 6.202], [10.147, 2.132, 8.324], [5.895, 9.795, 14.077], [4.443, 3.306, 9.488], [3.798, 1.894, 9.041], [6.53, 3.082, 11.625], [5.033, 8.855, 16.886], [6.201, 7.047, 11.664], [9.242, 0.994, 22.364], [5.318, 9.831, 23.065], [3.248, 1.665, 16.617], [4.044, 2.688, 24.262], [5.518, 6.151, 22.752], [2.942, 1.296, 19.823], [9.535, 7.946, 21.902], [2.223, 4.111, 20.515], [5.612, 2.414, 20.562], [9.79, 10.366, 15.455], [4.745, 3.501, 15.32], [2.938, 7.714, 24.009], [5.527, 0.659, 18.24], [1.15, 4.364, 22.569], [5.412, 2.618, 22.722], [7.872, 0.951, 23.9], [0.48, 6.36, 22.552], [6.972, 7.187, 18.337], [2.633, 9.823, 17.498], [6.309, 9.08, 18.415], [2.698, 4.367, 23.872], [3.499, 9.668, 24.457], [9.016, 3.764, 22.007], [7.281, 6.853, 21.754], [0.079, 2.562, 22.829], [1.699, 10.429, 19.229], [6.117, 8.099, 23.554], [6.966, 5.939, 24.25], [3.904, 4.271, 22.227], [6.432, 4.337, 22.345], [7.568, 4.482, 15.358], [8.832, 9.472, 23.863], [1.243, 8.309, 23.099], [0.986, 6.865, 19.093], [0.6, 2.811, 20.729], [5.892, 4.697, 14.305], [5.766, 4.344, 19.94], [8.093, 7.573, 23.424], [3.742, 3.924, 19.25], [9.24, 2.621, 24.382], [7.7, 5.048, 19.631], [1.567, 2.697, 24.434], [1.668, 6.122, 24.313], [1.222, 0.705, 22.894], [7.587, 9.195, 20.01], [8.342, 7.244, 20.036], [5.88, 4.093, 17.923], [3.136, 6.876, 18.502], [10.329, 9.801, 22.301], [3.971, 7.741, 22.351], [4.796, 9.367, 20.043], [3.927, 3.472, 17.17], [6.255, 0.008, 24.64], [7.123, 5.445, 17.091], [9.17, 2.986, 18.412], [0.418, 0.754, 17.877], [10.052, 5.987, 20.601], [3.703, 7.606, 20.254], [9.566, 4.101, 20.007], [0.05, 10.374, 20.417], [8.004, 4.265, 23.747], [0.927, 4.676, 18.972], [6.535, 0.89, 22.336], [2.116, 6.134, 20.928], [1.902, 8.558, 20.054], [6.765, 2.704, 24.23], [9.396, 5.997, 23.76], [3.921, 0.892, 22.386], [4.123, 5.979, 24.271], [1.256, 0.126, 16.043], [2.797, 1.087, 24.033], [5.065, 6.096, 20.609], [1.202, 1.725, 14.809], [9.013, 7.893, 15.786], [0.045, 5.835, 14.969], [4.528, 5.966, 13.35], [5.538, 3.021, 12.908], [4.323, 0.111, 16.817], [9.868, 7.979, 18.984], [4.698, 0.888, 19.919], [7.466, 1.76, 11.595], [3.343, 7.324, 16.099], [3.488, 1.996, 13.763], [1.932, 9.155, 14.984], [4.891, 0.269, 14.926], [0.409, 6.616, 12.648], [0.905, 7.142, 17.029], [5.256, 8.307, 13.93], [0.087, 0.426, 12.696], [8.77, 0.74, 19.208], [2.433, 4.49, 16.556], [0.218, 3.64, 16.517]]}, "structure_after_r2SCAN": {"cell_angstrom": [10.5, 10.5, 30.0], "elements": "O O O Si O O O Si Si Si O O O O Si O O O O O O O O O O Si Si O O O Si Si O Si O O Si O O O Si Si Si O Si O O Si O O O O O O O O Si O Si O O Si Si O Si O Si Si O Si O O O Hf O O Hf O O Hf O O O Hf O O Hf Hf Hf O O Hf Hf O O O Hf Hf O O O O O O O Hf O Hf Hf Hf O O O O O O O Hf O O Hf O O Hf O Hf O O O Hf Hf O Hf O O O O O O O O Hf Hf O O O O O O Ga O Ga O Ac Ac O O Ac O O Ac Ac O Ac", "tags": "10011101101011011000001010011010111000100000101001110010001011000011011122122111111212222111221121222212211112121222111122112111111121211222212111111111111111111111", "positions_angstrom": [[7.16, 9.699, 14.612], [8.244, 7.063, 5.36], [1.873, 1.411, 7.179], [9.933, 6.736, 16.025], [8.481, 9.849, 12.142], [2.161, 6.01, 10.347], [1.326, 9.439, 7.448], [7.379, 6.059, 11.175], [10.332, 2.897, 9.744], [7.905, 9.722, 8.655], [5.96, 3.123, 10.045], [9.821, 8.393, 6.638], [8.733, 6.621, 11.746], [1.65, 4.377, 12.345], [4.308, 3.884, 6.568], [2.728, 0.217, 12.208], [5.878, 10.365, 12.383], [9.495, 9.501, 8.985], [7.973, 9.884, 5.445], [5.726, 4.216, 5.845], [7.394, 2.097, 5.712], [3.8, 10.243, 7.674], [5.646, 5.991, 15.739], [7.485, 3.846, 7.762], [7.375, 5.847, 9.56], [7.238, 3.66, 6.149], [0.405, 1.994, 6.929], [1.333, 3.543, 9.78], [7.146, 4.568, 11.937], [1.698, 5.361, 7.915], [4.822, 7.313, 12.51], [2.68, 9.256, 8.296], [3.686, 3.881, 10.756], [2.579, 9.311, 11.436], [10.176, 1.983, 11.012], [7.784, 0.582, 7.775], [1.443, 4.853, 6.385], [3.001, 4.612, 5.874], [9.179, 5.706, 17.061], [8.394, 4.509, 5.37], [8.338, 4.94, 8.62], [3.43, 1.327, 7.569], [1.965, 6.646, 8.854], [0.536, 7.417, 8.911], [8.383, 9.425, 15.609], [4.382, 4.26, 8.172], [9.308, 4.182, 9.677], [0.031, 8.687, 8.041], [7.431, 8.528, 7.617], [2.524, 9.643, 9.844], [3.66, 8.098, 11.693], [7.794, 9.77, 17.095], [0.649, 3.451, 6.292], [0.347, 5.81, 5.581], [7.02, 9.975, 9.978], [4.195, 2.248, 6.481], [9.213, 5.822, 5.896], [9.158, 5.789, 7.523], [7.246, 0.075, 11.492], [9.852, 1.128, 6.048], [1.105, 8.737, 11.796], [2.163, 4.414, 10.839], [8.248, 0.815, 6.221], [3.086, 7.684, 8.236], [8.273, 8.459, 6.202], [10.147, 2.132, 8.324], [5.722, 9.813, 13.907], [4.475, 3.292, 9.466], [3.798, 1.894, 9.041], [6.552, 3.051, 11.549], [4.908, 8.805, 16.654], [6.108, 7.008, 11.569], [9.139, 0.894, 22.081], [5.215, 9.73, 22.782], [3.102, 1.644, 16.415], [3.941, 2.588, 23.979], [5.414, 6.051, 22.469], [2.8, 1.248, 19.586], [9.435, 7.848, 21.642], [2.089, 4.017, 20.213], [5.474, 2.325, 20.304], [9.655, 10.332, 15.232], [4.707, 3.48, 15.124], [2.835, 7.614, 23.726], [5.409, 0.6, 18.008], [1.047, 4.264, 22.286], [5.308, 2.518, 22.439], [7.768, 0.851, 23.617], [0.377, 6.26, 22.269], [6.855, 7.131, 18.108], [2.539, 9.76, 17.238], [6.181, 9.016, 18.158], [2.594, 4.267, 23.588], [3.396, 9.568, 24.174], [8.898, 3.672, 21.729], [7.19, 6.739, 21.485], [-0.024, 2.462, 22.546], [1.601, 10.345, 18.964], [6.014, 7.999, 23.271], [6.863, 5.838, 23.966], [3.801, 4.171, 21.943], [6.329, 4.236, 22.062], [7.576, 4.35, 15.228], [8.729, 9.372, 23.579], [1.14, 8.209, 22.816], [0.872, 6.807, 18.812], [0.454, 2.719, 20.453], [5.908, 4.663, 14.162], [5.632, 4.246, 19.673], [7.99, 7.473, 23.14], [3.625, 3.865, 18.99], [9.137, 2.521, 24.099], [7.571, 4.964, 19.334], [1.464, 2.597, 24.151], [1.565, 6.022, 24.03], [1.119, 0.605, 22.611], [7.448, 9.121, 19.794], [8.217, 7.211, 19.758], [5.758, 4.004, 17.684], [3.017, 6.769, 18.237], [10.226, 9.701, 22.018], [3.868, 7.641, 22.068], [4.666, 9.29, 19.814], [3.8, 3.437, 16.905], [6.152, -0.092, 24.357], [7.088, 5.338, 16.94], [9.038, 2.961, 18.111], [0.301, 0.636, 17.641], [9.945, 5.912, 20.321], [3.592, 7.502, 19.967], [9.454, 4.047, 19.708], [-0.025, 10.276, 20.167], [7.901, 4.164, 23.464], [0.831, 4.598, 18.705], [6.432, 0.79, 22.052], [2.009, 6.046, 20.673], [1.8, 8.467, 19.774], [6.662, 2.603, 23.947], [9.293, 5.897, 23.476], [3.818, 0.792, 22.103], [4.02, 5.879, 23.988], [1.153, 0.058, 15.812], [2.694, 0.987, 23.75], [4.963, 6.01, 20.34], [1.051, 1.702, 14.626], [8.866, 7.861, 15.54], [-0.064, 5.816, 14.79], [4.437, 5.928, 13.251], [5.532, 2.982, 12.791], [4.206, 0.083, 16.572], [9.76, 7.95, 18.759], [4.554, 0.807, 19.658], [7.469, 1.722, 11.528], [3.22, 7.257, 15.805], [3.315, 2.17, 13.492], [1.718, 9.075, 14.715], [4.718, 0.291, 14.733], [0.369, 6.581, 12.494], [0.791, 7.205, 16.787], [5.113, 8.306, 13.788], [-0.003, 0.333, 12.602], [8.693, 0.669, 18.93], [2.351, 4.478, 16.221], [0.058, 3.61, 16.162]]}, "run_times": ["melt and quench of 2 cells with the learned potential PET-MAD, 64 runs (164 atoms): 3,773 to 7,438 s each on 4 vCPUs (AMD EPYC).", "r²SCAN relaxation, 128 runs (164 atoms): 340 to 8,489 s each on 16 vCPUs (AMD EPYC, Intel Xeon).", "HSE06 single point, 4 runs (164 atoms): 819 to 1,460 s each on 16 vCPUs (AMD EPYC)."]}